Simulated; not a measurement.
{"formula": "RbCuZrS3", "space_group": "Cmcm", "property": "the band gap in LAK, TASK, mTASK or HLE17, semilocal stand-ins for a hybrid", "method": {"name": "a meta-GGA made for gaps, starting from the crystal as relaxed in r²SCAN", "program": "VASP 6.6.1", "settings": {"functional": "LAK"}, "run_in": "LAK", "in_general": "Each meta-GGA is self-consistent on the ground state's structure and magnetic order, without spin–orbit coupling. Against measured gaps, our mean signed errors for s–p semiconductors and for insulators over 4.5 eV were: TASK +0.1 and −0.5 eV, mTASK +0.4 and +0.5, LAK −0.2 and −2.4, HLE17 −0.3 and −1.7, and r²SCAN −0.6 and −2.5. All were low for oxides with empty d shells, and TASK averaged −0.7 in oxides and fluorides. VASP gives the levels, and our own scripts find the band edges. Any check in GPAW calls Libxc through a wrapper of our own for LAK and HLE17, and makes some of its PAW files afresh."}, "values": {"band_gap_in_LAK_in_eV": 0.94, "excess_of_the_least_direct_gap_over_the_band_gap_in_LAK_in_eV": 0}, "structure": {"cell": {"a": 3.767, "b": 14.742, "c": 9.83}, "sites": [["Rb", "4c", 0, 0.2571, 0.25], ["Cu", "4c", 0, 0.5345, 0.25], ["Zr", "4a", 0, 0, 0], ["S", "4c", 0, 0.9416, 0.25], ["S", "8f", 0, 0.3841, 0.553]], "relaxed_in": "r²SCAN", "starting_structure": "a calculated one from the Alexandria database"}, "notes_on_the_results": {"notes": ["Band gap in LAK, by VASP, on the structure that r²SCAN gave: 0.94 eV, direct, at Γ.", "Band gap in r²SCAN itself, by our DFT code in the ground state: 0.85 eV, direct, at Γ."]}, "run_times": {"this_calculation": ["VASP, LAK ground state and band-edge search (12 atoms, 80 k-points): 6.6 min on 16 vCPUs (Intel Xeon)."]}}